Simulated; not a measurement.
{"subject": "a clean grain boundary", "material": "Cu (fcc)", "boundary": "Σ9 (114)[1-10] symmetric tilt boundary", "method": "Plane-wave PAW DFT in our DFT code, at 0 K, without vibrations or spin–orbit coupling. The cell is a periodic bicrystal of 54 atoms, with two equivalent boundaries about 11 Å apart. r²SCAN relaxed its atoms (to 0.01 eV/Å, from a shaken start in place of the program's test for saddles) and its third vector, with the other two held at r²SCAN's bulk lattice. The boundary's energy is the bicrystal's excess over the perfect crystal, on the same k-points in the plane. The work of separation is the energy to part one boundary into two faces in the same repeat, so it has no plastic work and no larger reconstruction. The faces are as the cut leaves them, and may keep part of the boundary. r²SCAN relaxed the faces on a coarser mesh, and their energy is on the bicrystal's. The values in PBEsol and RPBE are single points on r²SCAN's structures, scaled evenly to each method's own bulk volume. The bicrystal's mesh has 120 k-points, a Gaussian smearing of 0.15 eV is extrapolated to none, and the smooth cutoff's middle is 450 eV in r²SCAN, 450 eV in PBEsol and 450 eV in RPBE. The search for lower electronic states was on for these energies.", "search": "Potentials only proposed the structures. 12,279 trials, many with annealing, varied the grains' slide and the boundary's number of atoms, in repeats of up to 3 coincidence cells. Most ran on the learned potential NEP89, and the learned potential PET-MAD ranked the best. The first two searches, which were independent, ended on the same energy. r²SCAN relaxed 3 candidates, and this is the lowest that ended soundly, or the simplest within 0.003 J/m² plus 0.7% of it. The cut is the weakest that the potential found among 46 flat and wavy ones, with the two weakest compared in r²SCAN.", "lab_check": "This sort missed its lab check, of clean boundaries in metals. The median of three of our higher-energy boundaries stood for a polycrystal. The energies were measured hot, and ours are at 0 K. Works of separation are unchecked.", "our_tests": "These are of samples from all our crystals. Of 62 boundaries searched again, about three times as long and from other seeds, 4 fell by 3 to 5% in energy and no other by over 1%. In 30, grains 1.7 times as thick changed the energy by 1.3% on average (at most 6.5%), and the excess volume by 0.03 Å (10% of its mean). Relaxing 13 again, with no symmetry and the program's own tolerances and test for saddles, left 12 within 0.5%, while one grain of the other transformed. On six, VASP's r²SCAN was within 3% of our DFT code's in the work of separation, and in the energy within 4%, or 0.003 J/m² for a twin of 0.02.", "doubts": ["Some of these results are doubtful; see the notes after them."], "geometry": {"relation": "The upper grain is the lower one turned by 180° about the boundary's normal.", "disorientation_deg": 38.9, "lower_grain's_directions": {"x": "[1-10]", "y": "[22-1]"}, "r²SCAN_lattice_constants_A": [3.576, 3.576, 3.576], "in_series": ["symmetric tilt about [1-10], at 38.9° (the tilt angle, which is 0° on (001))", "the misorientation of the (114) twin, on other planes through [1-10], at 0.0° (the plane's inclination to (114))"]}, "boundary_energy_J_m2": {"r²SCAN": 0.664, "PBEsol": 0.683, "RPBE": 0.54}, "work_of_separation_J_m2": {"r²SCAN": 3.12, "PBEsol": 3.29, "RPBE": 2.2}, "agreement": "The methods agree on the sign of the boundary's energy, and span 22% of r²SCAN's value. The methods agree on the sign of the work of separation, and span 35% of r²SCAN's value.", "r²SCAN_form": {"about": "A bond joins atoms within 3.05 Å. An atom is disturbed if its nearest shells, of twelve or more atoms, lie, as a root mean square, over a tenth of the shortest bond from their places in either grain. A hole's radius is the distance from its middle to the nearest nucleus. Counts are for one boundary.", "excess_volume_A3_per_A2": 0.12, "repeat_in_coincidence_cells": 1, "repeat's_area_A2": 27.1, "the_boundary's_plane_is": "a glide plane", "disturbed_atoms_per_nm2": 51.6, "net_bonds_missing_per_nm2": 7.4, "bonds_cut_in_separation_per_nm2": 59.0, "shortest_distances_A": {"bicrystal": {"Cu–Cu": 2.41}, "bulk": {"Cu–Cu": 2.53}}, "roomiest_hole's_radius_A": {"bicrystal": 1.9, "bulk": 1.79}}, "r²SCAN_sites": {"about": "The 11 most disturbed of the boundary's unlike sites, and then the bulk's.", "columns": ["element", "height_over_the_boundary_A", "in_each_repeat", "bonds", "shortest_bond_A", "mean_bond_A", "voronoi_volume_A3", "bader_charge_e"], "rows": [["Cu", 0.6, 2, 11, 2.43, 2.5, 11.6, 0.0], ["Cu", 1.58, 2, 12, 2.43, 2.52, 11.3, -0.02], ["Cu", 0.04, 2, 12, 2.43, 2.54, 11.5, -0.01], ["Cu", 2.15, 2, 11, 2.44, 2.49, 11.5, 0.0], ["Cu", 3.03, 2, 11, 2.45, 2.49, 11.4, 0.0], ["Cu", 1.02, 2, 12, 2.43, 2.55, 11.6, 0.0], ["Cu", 2.01, 2, 13, 2.53, 2.64, 12.6, 0.05], ["Cu", 3.16, 2, 12, 2.48, 2.53, 11.4, -0.01], ["Cu", 3.58, 2, 12, 2.41, 2.55, 11.7, 0.0], ["Cu", 4.22, 2, 12, 2.47, 2.51, 11.2, -0.01], ["Cu", 4.31, 2, 12, 2.41, 2.55, 11.7, 0.0], ["Cu", "bulk", null, 12, 2.53, 2.53, 11.4, 0.0]]}, "r²SCAN_other_forms": [{"repeat_in_coincidence_cells": 1, "boundary_energy_J_m2": 0.709, "excess_volume_A3_per_A2": 0.14}, {"repeat_in_coincidence_cells": 1, "boundary_energy_J_m2": 0.714, "excess_volume_A3_per_A2": 0.15}], "r²SCAN_structure": {"about": "The relaxed bicrystal, in Cartesian Å. One boundary lies at z = 11.50, and the other at about 0.", "cell": [[2.528, 0.0, 0.0], [0.0, 10.727, 0.0], [0.0, 0.0, 22.992]], "atoms": ["Cu 0.63 7.99 0.04", "Cu 0.63 4.64 0.60", "Cu 0.63 0.58 1.02", "Cu 1.90 6.60 1.58", "Cu 1.90 9.21 2.01", "Cu 0.63 2.75 2.15", "Cu 0.63 5.03 3.03", "Cu 1.90 0.83 3.16", "Cu 0.63 7.47 3.58", "Cu 1.90 3.26 4.22", "Cu 0.63 9.76 4.31", "Cu 1.90 5.73 5.04", "Cu 0.63 1.41 5.25", "Cu 1.90 8.05 5.75", "Cu 0.63 3.96 6.25", "Cu 1.90 10.36 6.45", "Cu 0.63 6.33 7.19", "Cu 1.90 2.10 7.27", "Cu 0.63 8.62 7.92", "Cu 1.90 4.53 8.34", "Cu 0.63 0.33 8.47", "Cu 0.63 2.62 9.35", "Cu 1.90 6.88 9.48", "Cu 1.90 9.49 9.91", "Cu 0.63 4.78 10.48", "Cu 0.63 0.72 10.89", "Cu 0.63 8.10 11.46", "Cu 1.90 2.74 11.53", "Cu 1.90 6.09 12.10", "Cu 1.90 10.15 12.51", "Cu 0.63 4.13 13.08", "Cu 0.63 1.52 13.51", "Cu 1.90 7.98 13.64", "Cu 1.90 5.69 14.52", "Cu 0.63 9.89 14.66", "Cu 1.90 3.26 15.07", "Cu 0.63 7.47 15.72", "Cu 1.90 0.97 15.80", "Cu 0.63 4.99 16.54", "Cu 1.90 9.32 16.75", "Cu 0.63 2.68 17.24", "Cu 1.90 6.77 17.74", "Cu 0.63 0.37 17.95", "Cu 1.90 4.40 18.69", "Cu 0.63 8.62 18.77", "Cu 1.90 2.10 19.41", "Cu 0.63 6.20 19.83", "Cu 1.90 10.40 19.97", "Cu 1.90 8.11 20.85", "Cu 0.63 3.85 20.98", "Cu 0.63 1.24 21.41", "Cu 1.90 5.94 21.98", "Cu 1.90 10.00 22.39", "Cu 1.90 2.62 22.96"]}, "notes_on_the_results": {"doubts": ["Few or none of the search's random starts led straight to this form, so a lower one may well exist.", "The grains are distorted even in their middles (an atom's neighbours lie up to 0.14 Å from their places), so the two boundaries interact. ", "Its other forms may differ from it only in their grains' thickness."]}, "run_times": ["search for the boundary's low forms, on the learned potential NEP89 (in LAMMPS) and the learned potential PET-MAD, 5 runs: 1,249 to 1,702 s each on 16 vCPUs (AMD EPYC).", "r²SCAN relaxation of the bulk, in our DFT code (1 atoms): 13 s on 16 vCPUs (AMD EPYC).", "r²SCAN relaxation of one form of the boundary, with single points of it and of the perfect crystal, in our DFT code, 3 runs (54 to 58 atoms): 97 to 127 s each on 16 vCPUs (AMD EPYC).", "search for the boundary's lowest vacancy and self-interstitial, on the search's potentials (216 atoms): 164 s on 16 vCPUs (AMD EPYC).", "r²SCAN relaxation of the boundary's supercell, in our DFT code, 2 runs (216 atoms): 62 to 158 s each on 16 vCPUs (AMD EPYC).", "search for the weakest cut, on the learned potential PET-MAD (54 atoms): 45 s on 16 vCPUs (AMD EPYC).", "r²SCAN relaxation and single point of the cleaved cell, in our DFT code, 2 runs (54 atoms): 365 to 450 s each on 16 vCPUs (AMD EPYC).", "r²SCAN single points of the bicrystal and the perfect crystal, in our DFT code, 3 runs (27 to 56 atoms): 481 to 695 s each on 16 vCPUs (AMD EPYC).", "PBEsol relaxation of the bulk, in our DFT code (1 atoms): 12 s on 16 vCPUs (AMD EPYC).", "PBEsol single points of the bicrystal and the perfect crystal, in our DFT code (27 atoms): 230 s on 16 vCPUs (AMD EPYC).", "PBEsol single point of the cleaved cell, in our DFT code (54 atoms): 167 s on 16 vCPUs (AMD EPYC).", "RPBE relaxation of the bulk, in our DFT code (1 atoms): 13 s on 16 vCPUs (AMD EPYC).", "RPBE single points of the bicrystal and the perfect crystal, in our DFT code (27 atoms): 265 s on 16 vCPUs (AMD EPYC).", "RPBE single point of the cleaved cell, in our DFT code (54 atoms): 255 s on 16 vCPUs (AMD EPYC)."]}